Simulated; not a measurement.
{"formula": "Cs2CeGe2O6", "space_group": "R-3m", "property": "relaxed structure and formation energy", "method": {"name": "r²SCAN+U (U = 1 eV on Ce)", "program": "dft", "known_error": "On oxides and halides of Ce and uranium in our tests, it missed measured formation enthalpies by 0.04 eV per atom on average."}, "notes": ["A learned potential took the relaxation's first steps, and DFT finished it. No distortion of lower symmetry was looked for, except any that an order of spins or orbitals brings, so the crystal may be unstable against one.", "The hull is built from a list of measured and predicted phases of these elements, in the same method. Most of those were relaxed by a learned potential and then loosely by DFT, which in a few left the potential's cell as it was.", "The energies of the metals with a U, and of O₂, F₂ and Cl₂, each have a shift that is fitted to measured formation enthalpies.", "The formation energy is relative to bcc Cs, Ce's fitted energy, diamond Ge and O₂'s fitted energy.", "Our list of phases has no other structure of this formula, so none was compared.", "In our tests on UO₂, CeO₂ and CeF₃, the gap in r²SCAN+U was about 1 to 3 eV too narrow (against the measured gaps in Chen and Kaltsoyannis, J. Phys. Chem. C 126, 11426, 2022; Lukens et al., Chemical Science, 2023; and Itoh et al., Journal of Luminescence, 2009)."], "structure": {"cell": {"a": 6.147, "c": 18.333}, "sites": [["Cs", "6c", 0, 0, 0.2253], ["Ce", "3a", 0, 0, 0], ["Ge", "6c", 0, 0, 0.4329], ["O", "18h", 0.1576, 0.8424, 0.5977]], "relaxed_in": "r²SCAN+U (U = 1 eV on Ce)", "before_relaxation": {"source": "a calculated one from the Alexandria database", "space_group": "R-3m", "cell": {"a": 6.203, "c": 18.554}, "sites": [["Cs", "6c", 0, 0, 0.2255], ["Ce", "3a", 0, 0, 0], ["Ge", "6c", 0, 0, 0.4325], ["O", "18h", 0.1584, 0.8416, 0.5977]]}}, "values": {"formation_energy_eV_per_atom": -2.373, "energy_above_hull_meV_per_atom": 17, "band_gap_eV": 1.61, "gap_is_direct": true, "least_direct_gap_eV": 1.61, "density_g_per_cm3": 5.37, "volume_Å3_per_atom": 18.18, "magnetic_order": "none", "dimensions_of_bonding": 3, "is_polar": false, "nearest_neighbours_Å": {"Ge–O": 1.77, "Ce–O": 2.26, "Cs–O": 3.16}, "neighbours": {"Cs": "12 O (6 at 3.16, 3 at 3.42 and 3 at 3.65 Å) and 3 Ge at 3.55 Å [distorted CsO₁₂ cuboctahedron]", "Ce": "6 O at 2.26 Å [CeO₆ octahedron]", "Ge": "3 O at 1.77 Å and 1 Ge at 2.46 Å [GeO₃, with angles of 110°]", "O": "1 Ge at 1.77 Å, 1 Ce at 2.26 Å and 4 Cs (2 at 3.16, 1 at 3.42 and 1 at 3.65 Å)"}, "shortest_distances_of_other_pairs_Å": {"Ce–Ge": 3.99}, "lowest_mixture_of_other_formulas": [{"formula": "Cs4Ge3O8", "space_group": "P-1", "share_of_atoms": 0.682, "formation_energy_eV_per_atom": -1.998, "structure_is_by_analogy": true}, {"formula": "CeO2", "space_group": "Fm-3m", "share_of_atoms": 0.273, "formation_energy_eV_per_atom": -3.768, "structure_is_from": "the Materials Project"}, {"formula": "Ge", "share_of_atoms": 0.045}], "energy_above_that_mixture_meV_per_atom": 17}, "notes_on_the_results": {"notes": ["Through its 6 O, Ce shares corners with 6 Ge. Through its 3 O, Ge shares corners with 3 Ce. That count leaves out Cs.", "No moments survive from a start with parallel spins.", "Occupations of the f shells' natural orbitals, out of 1 for each spin, with U = 1 eV on Ce: Ce, 0.12, 0.09 × 2, 0.04 × 3, 0.00 in both spins.", "The band gap is direct, at the zone-boundary point k = (0.5, 0, 0.5). The conduction bands are as low at Γ, to within 0.01 eV. Here k is in the reciprocal axes of the conventional cell."]}, "run_times": {"relaxation_and_ground_state": ["The learned potential PET-MAD, first guess at the structure, which DFT may not use (11 atoms): 21 s on 4 vCPUs (Intel Xeon).", "r²SCAN+U single point, 2 runs (11 atoms): 19 s (200 k-points) and 42 s (4×4×4 k-mesh, spin-polarised) on 4 vCPUs (Intel Xeon).", "r²SCAN+U relaxation (11 atoms, 4×4×4 k-mesh, 5 steps): 45 s on 4 vCPUs (Intel Xeon).", "r²SCAN+U single point with band energies, 2 runs (11 atoms, 200 k-points): 21 s (bands at 24 k-points) and 28 s (bands at 50 k-points) on 4 vCPUs (Intel Xeon).", "Together these used 12 vCPU-minutes."]}}